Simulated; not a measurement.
{"formula": "Zr6CoRh2", "space_group": "Amm2", "property": "Bader charges", "method": {"name": "r²SCAN, with Bader's analysis of the density", "program": "our DFT code", "known_error": "In our tests on over 100 crystals, our DFT code's and VASP's mean charges of an element differed by 0.01 e in the median, and by about 0.3 e at most, in perchlorates, where our DFT code's match a calculation with all the electrons."}, "notes": ["Sites are numbered by element in the order of the structure's list, and are given only where an element's atoms differ by 0.05 e or more.", "A Bader charge is not an oxidation state: in a salt it's usually smaller, and in an alloy it also counts how the atoms share the space.", "Our own script averages the atoms' charges, and gives any maximum of the density on a bond between two like atoms of a non-metal or metalloid to those atoms.", "Electrons between the atoms, as in an electride, count as an atom's unless the density has a maximum there.", "The remaining notes are on the crystal's structure and ground state.", "r²SCAN puts the magnetic metals Cr, Fe and Co too low in energy beside many of their compounds, so one that has been made can seem unstable, most of all where that element is among its competing phases."], "structure": {"cell": {"a": 3.382, "b": 14.117, "c": 7.313}, "sites": [["Zr", "2a", 0, 0, 0], ["Zr", "2b", 0.5, 0, 0.3577], ["Zr", "4d", 0, 0.1869, 0.3328], ["Zr", "4e", 0.5, 0.1307, 0.6978], ["Co", "2a", 0, 0, 0.6299], ["Rh", "4e", 0.5, 0.1606, 0.0479]], "relaxed_in": "r²SCAN", "starting_structure": "a calculated one from the Alexandria database"}, "values": {"mean_charges_e": {"Zr": 1.0, "Co": -1.98, "Rh": -2.0}, "charges_of_unlike_sites_e": {"Zr1": 1.31, "Zr2": 0.68, "Zr3": 1.06, "Zr4": 0.94}, "mean_basin_volumes_Å3": {"Zr": 17.1, "Co": 20.3, "Rh": 25.8}}, "ground_state": {"method": "r²SCAN", "program": "our DFT code", "energy_above_hull_meV_per_atom": 63, "magnetic_order": "none"}, "run_times": {"this_property": ["Our DFT code, r²SCAN single point with Bader charges (9 atoms, 512 k-points): 72 s on 4 vCPUs (AMD EPYC)."]}}